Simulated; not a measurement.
{"formula": "Rb2SbO(OH)5", "space_group": "P-1", "property": "relaxed structure and formation energy", "method": {"name": "r²SCAN", "program": "dft", "known_error": "On oxides and halides in our tests, it missed measured formation enthalpies by 0.07 eV per atom and volumes by 1% on average. Its competing phases and elements may have used any of our builds. Put on one zero, their energies agreed within 0.13 meV per atom in nine of ten, but about one magnetic run in fifty ended in another state."}, "notes": ["A learned potential took the relaxation's first steps, and DFT finished it. No distortion of lower symmetry was looked for, except any that an order of spins or orbitals brings, so the crystal may be unstable against one.", "The values with spin–orbit coupling rest on a further run, with no atom moved. All the others leave it out.", "The hull is built from a list of measured and predicted phases of these elements, in the same method. Most of those were relaxed by a learned potential and then loosely by DFT, which in a few left the potential's cell as it was.", "The formation energy leaves out zero-point energy, which matters with so much hydrogen.", "A label such as Rb1 counts that element's sites, in the structure's order.", "The formation energy is relative to bcc Rb, rhombohedral Sb, O₂ molecules and H₂ molecules.", "Our list of phases has no other structure of this formula, so none was compared.", "The gap in r²SCAN is typically 20 to 30% too narrow, by our tests."], "structure": {"cell": {"a": 5.353, "b": 6.808, "c": 9.348, "alpha": 84.45, "beta": 78.54, "gamma": 86.55}, "sites": [["Rb", "2i", 0.1665, 0.2301, 0.4164], ["Rb", "2i", 0.27, 0.693, 0.9251], ["Sb", "2i", 0.4687, 0.2311, 0.7256], ["O", "2i", 0.2215, 0.4502, 0.6739], ["O", "2i", 0.2292, 0.0198, 0.7046], ["O", "2i", 0.2535, 0.2485, 0.9256], ["O", "2i", 0.3143, 0.564, 0.2237], ["O", "2i", 0.3167, 0.9802, 0.1765], ["O", "2i", 0.3512, 0.7826, 0.4707], ["H", "2i", 0.1329, 0.5899, 0.2615], ["H", "2i", 0.1355, 0.9582, 0.2127], ["H", "2i", 0.3002, 0.9471, 0.618], ["H", "2i", 0.2987, 0.1416, 0.9941], ["H", "2i", 0.3009, 0.5484, 0.596]], "relaxed_in": "r²SCAN", "before_relaxation": {"source": "a guess, made by putting other elements into another crystal's structure, and relaxing or resizing it with learned potentials", "space_group": "P-1", "cell": {"a": 5.431, "b": 6.852, "c": 9.399, "alpha": 83.96, "beta": 76.98, "gamma": 85.32}, "sites": [["Rb", "2i", 0.1633, 0.234, 0.4203], ["Rb", "2i", 0.276, 0.6935, 0.9259], ["Sb", "2i", 0.4664, 0.2304, 0.7251], ["O", "2i", 0.2205, 0.4538, 0.6782], ["O", "2i", 0.2266, 0.0235, 0.7079], ["O", "2i", 0.2517, 0.2488, 0.9278], ["O", "2i", 0.3186, 0.5683, 0.2268], ["O", "2i", 0.319, 0.9841, 0.1808], ["O", "2i", 0.3554, 0.7843, 0.4734], ["H", "2i", 0.1377, 0.5962, 0.263], ["H", "2i", 0.1392, 0.961, 0.2158], ["H", "2i", 0.2992, 0.9512, 0.6213], ["H", "2i", 0.3006, 0.1423, 0.9948], ["H", "2i", 0.3026, 0.5498, 0.5997]]}}, "values": {"formation_energy_eV_per_atom": -1.426, "energy_above_hull_meV_per_atom": 0, "cohesive_energy_eV_per_atom": 3.77, "band_gap_eV": 3.85, "gap_is_direct": false, "least_direct_gap_eV": 3.87, "density_g_per_cm3": 3.94, "volume_Å3_per_atom": 11.86, "magnetic_order": "none", "formation_energy_with_spin_orbit_eV_per_atom": -1.423, "band_gap_with_spin_orbit_eV": 3.85, "least_direct_gap_with_spin_orbit_eV": 3.87, "dimensions_of_bonding": 3, "is_polar": false, "nearest_neighbours_Å": {"O–H": 0.97, "Sb–O": 1.9, "Rb–O": 2.77}, "neighbours": {"Rb1": "9 O at 2.77 to 3.23 Å [1 more O at 3.59 Å]", "Rb2": "9 O at 2.89 to 3.25 Å [1 more O at 3.78 Å]", "Sb": "6 O at 1.90 to 2.05 Å [SbO₆ octahedron, angles 82 to 98°]", "O1, O2, O3, O4 and O5": "1 H at 0.97 to 0.99 Å, 1 Sb at 2.00 to 2.05 Å and 3 Rb at 2.81 to 3.25 Å", "O6": "1 H at 1.83 Å (bonded to another atom), 1 Sb at 1.90 Å and 3 Rb (1 at 2.77, 1 at 2.97 and 1 at 3.17 Å)", "H1, H2, H3, H4 and H5": "1 O at 0.97 to 0.99 Å, facing 1 O at 1.83 to 1.95 Å (O–H···O 161 to 166°)"}, "shortest_distances_of_other_pairs_Å": {"Rb–Sb": 3.58, "Rb–Rb": 3.75}, "lowest_mixture_of_other_formulas": [{"formula": "RbOH·H2O", "space_group": "Cmc2_1", "share_of_atoms": 0.429, "formation_energy_eV_per_atom": -1.292, "structure_is_from": "the Materials Project"}, {"formula": "RbSbO(OH)4", "space_group": "P-1", "share_of_atoms": 0.393, "formation_energy_eV_per_atom": -1.4, "structure_is_by_analogy": true}, {"formula": "RbSbO3", "space_group": "R-3", "share_of_atoms": 0.179, "formation_energy_eV_per_atom": -1.742, "structure_is_by_analogy": true}], "energy_above_that_mixture_meV_per_atom": -11}, "notes_on_the_results": {"notes": ["The relaxed crystal is itself among the listed phases, one built by analogy with a form of K₂SbO₆H₅.", "No moments survive from a start with parallel spins.", "The band gap is indirect, from the zone-boundary point k = (0, 0, 0.5) to Γ. The least direct gap lies at Γ. Here k is in the reciprocal axes of the conventional cell."]}, "run_times": {"relaxation_and_ground_state": ["The learned potential PET-MAD, first guess at the structure, which DFT may not use (28 atoms): 14 s on 4 vCPUs (AMD EPYC).", "r²SCAN single point, 2 runs (28 atoms): 6 s (30 k-points, spin-polarised) and 11 s (126 k-points) on 16 vCPUs (AMD EPYC).", "r²SCAN single point (28 atoms, 24 k-points): 17 s on 4 vCPUs (Intel Xeon).", "r²SCAN relaxation (28 atoms, 30 k-points, 7 steps): 10 s on 16 vCPUs (AMD EPYC).", "r²SCAN single point with band energies, 2 runs (28 atoms, 30 k-points): 7 s (bands at 37 k-points) and 17 s (bands at 131 k-points) on 16 vCPUs (AMD EPYC).", "r²SCAN+SOC single point with band energies (28 atoms, 24 k-points, bands at 13 k-points): 21 s on 16 vCPUs (Intel Xeon).", "Together these used 21 vCPU-minutes."]}}